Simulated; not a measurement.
{"property": "core-level binding energies and their shifts (XPS)", "surface": "amorphous SiO₂ with 4.1 Si–CH₃ per nm²", "species": "TaCl5 (tantalum pentachloride), adsorbed whole. Its Ta is bonded to 1 O of the surface.", "structure_from": "r²SCAN+rVV10 in our DFT code relaxed it, after a search with a learned potential. It's the lowest structure found in which the adsorbate stays whole, and its reactions, which may lead lower, weren't searched for. In that functional it lies at -0.55 eV from the clean slab and the free adsorbate.", "series": ["Core levels after adsorption of the compounds MCl5 on amorphous SiO₂ with 4.1 Si–CH₃ per nm², changing the central atom M", "Core levels after adsorption of TaCl5 on the metals, nitrides and oxides that meet in selective deposition, changing the surface", "Core levels after adsorption of TaCl5 on amorphous SiO₂, changing how the surface is ended"], "slab": "The slab was cut from a glass that the learned potential PET-MAD-S 1.6 quenched from the melt, and that r²SCAN+rVV10 relaxed to zero stress. Its lower part is held, and the cut bonds there are capped with H or OH. That potential chose which silanols to condense, and annealed the top, and r²SCAN+rVV10 then chose among several forms. CH₃ took the place of every silanol's OH, and one Si bears two. Here its cell has 54 O, 29 Si, 24 H, 6 C, Ta and 5 Cl in all, on 1.45 nm², which makes 0.69 of the added species per nm². This is one patch of 1.5 nm² of one glass, whose sites differ from each other and from other patches'. It has strained small rings, and hollows about 5 Å deep. Its CH₃ are crowded, so taking one off can also release strain.", "definition": "A binding energy is the energy that takes one electron out of that atom's core shell, with the other electrons relaxed and the nuclei held, as in the main line of an X-ray photoelectron spectrum (XPS). It counts from the clean face's vacuum level, with the substrate's own lines held where they are on the clean face, as spectra are aligned in practice. A measured spectrum counts from the sample's Fermi level, and so lies several eV lower, so it's the distances between the lines here, the substrate's included, that compare with one. A shift is this line less the other, so that a positive one is a higher binding energy. Its initial-state part is the change in the depth of the shell's Kohn–Sham level without a hole, and its final-state part is the rest, which is negative where the hole is better screened. Satellites, multiplets and vibrations are left out.", "method": "Plane-wave PAW DFT in VASP 6.6.1, in r²SCAN, HSE06 and PBEsol, all on that one structure, with a cutoff of 450 eV, real-space projectors, Gaussian smearing of 0.05 eV, the Γ point, and the Coulomb kernel cut off across the vacuum. The PAW files are O, Si_GW, H, C, Ta_pv and Cl_GW. Each energy is the difference of two self-consistent total energies, with and without the hole (ΔSCF). The hole is spherical and has no spin, and the rest of the core is frozen. The runs have no spin. The electron leaves the slab. Our own classical correction turns the thin slab, with a hole in every cell, into a thick solid with one hole. It treats the hole as a charge in a layered dielectric (after Komsa and Pasquarello, Phys. Rev. Lett. 110, 095505, 2013), whose permittivity is the slab's own answer to a field in r²SCAN. With a hole the bands' fillings are held, with few or no empty bands, so VASP's warnings of too few bands and of their order are expected. The energy is minimised until a step gains under 3 meV, or for at most 16 steps (twice, if those still gain over 30), in PBEsol from the ground state's orbitals, and then in each other functional from the last one's. That aims at the state which grows out of the ground state, though where the hole pulls an empty level down, electrons can drift into it. Charges are Bader's, from critic2, and count the hole's own. They're only a rough guide to a shift, since a hole makes its atom's basin swell, and the border between two atoms of one element moves easily. So a species' gain of Bader electrons overstates what the hole draws from the slab, most of all where its atom is bonded to the surface. A bond here is a distance within about 0.4 Å of the sum of two covalent radii.", "scale": "The calculation gives only differences, so each functional is made to match one measured line of each element, which no shift depends on: Ta 4f7/2 at 21.6 eV from the Fermi level in tantalum (as given by the X-Ray Data Booklet), with HSE06 made to match r²SCAN on TaCl5 gas instead; Cl 2p3/2 at 207.39 eV in HCl gas (as given by Beach, 1985); O 1s at 539.9 eV in H2O gas (as given by Ozaki et al., 2016); Si 2p3/2 at 107.1 eV in SiH4 gas (our estimate from the 107.3 eV that Ozaki et al., 2016 give for Si 2p, which we take for the doublet's centre). ", "known_errors": "Our lab check was on OH, water and small molecules on oxides, half of them on TiO₂. r²SCAN missed 14 measured shifts between two lines of one element in one sample by 0.30 eV on average, or 11% of their mean size (HSE06 by 0.31 eV and PBEsol by 0.29 eV), and by 1.1 at most, and had the right sign in 14 of the 14 of 0.2 eV or more. It missed 4 distances between lines of unlike elements by 0.34 eV on average, or 0.16% (HSE06 by 0.26 eV and PBEsol by 0.53 eV), and by 0.5 at most. That met our own marks. It had no case like this one, with such a species on this sort of substrate, so these values' errors may be larger. A transition metal's own line in a compound is less sure: r²SCAN missed 6 measured shifts of Ti, Cr, Fe and Co between gases by 0.45 eV on average, or 18% (HSE06 by 0.30 eV). The scale of Ta is set in a metallic crystal, and carries over to other materials less well. On such scales r²SCAN's binding energies of gases were off from measurements by -0.1 to +0.1 eV for Sn, -1.2 to -0.3 eV for Ti, -1.1 to -0.3 eV for Cr, +0.3 to +0.4 eV for Fe and +0.2 to +0.9 eV for Co (at most 0.3%), and no other element was tested. A distance between such a line and another element's has that error too, and shifts between like compounds should be surer. On the molecules by which we chose the PAW files, r²SCAN's shifts differed on average from those of all-electron PySCF, whose whole core relaxes, by 0.19 eV for Ta (6%; 3 molecules; 0.07 eV in the final-state part alone), 0.09 eV for Cl (3%; 7 molecules; 0.03 eV in the final-state part alone), 0.03 eV for O (2%; 8 molecules; 0.05 eV in the final-state part alone) and 0.18 eV for Si (7%; 6 molecules; 0.11 eV in the final-state part alone). In tests on a few insulators and semiconductors, a line moved by 0.03 eV on average and 0.16 at most with the holes twice as far apart, at the same coverage (21 holes, in PBEsol); by 0.03 eV on average and 0.10 at most with a thicker slab (9 holes, in PBEsol); by 0.01 eV on average and 0.08 at most with a finer k-mesh (15 holes, in PBEsol); by 0.03 eV on average and 0.13 at most with a cutoff of 600 eV and exact projectors (9 holes, in r²SCAN). Between our thin slabs of one compound, the distance of the substrate's own lines from each other varies by up to about 0.4 eV (0.7 in SrTiO₃). No shift of a surface species from a free molecule was checked against measurements, and such a one also has the error of the face's vacuum level. The lines are for this coverage, and include the field of the species in the other cells. In three PBEsol tests outside metals, a quarter of the coverage moved a line by 0.14 to 0.37 eV, or 14 to 27% of the species' change to the vacuum level. A line also depends on its structure: bonds 0.02 Å shorter moved one molecule's Hf 4f by 0.22 eV.", "substrate": {"about": "Its own lines are of a hole on one atom near the clean slab's middle, which is only 5 Å under its outermost atoms, moved by their initial-state shifts to the mean of that element's atoms there.", "binding_energy_eV": {"Si 2p3/2": {"r²SCAN": 108.09, "HSE06": 108.1, "PBEsol": 107.83}, "O 1s": {"r²SCAN": 537.34, "HSE06": 537.28, "PBEsol": 537.31}}, "standard_deviation_of_those_atoms'_levels_in_r²SCAN_eV": {"Si": 0.22, "O": 0.18}, "electronic_permittivity_in_the_slab's_middle_in_r²SCAN": 2.3, "change_of_the_vacuum_level_from_the_clean_face's_in_r²SCAN_eV": 0.53}, "lines": [{"line": "Ta 4f7/2", "atom": "Ta1", "which_is": "Ta in TaCl5, bonded to 5 Cl, and to O of the surface", "atoms_like_it_with_itself": 1, "bond_lengths_ang": {"Cl": [2.25, 2.31, 2.31, 2.32, 2.34], "surface O": [2.5]}, "height_over_the_clean_face's_outermost_heavy_atom_ang": 1.5, "binding_energy_eV": {"r²SCAN": 32.44, "HSE06": 32.49, "PBEsol": 31.78}, "shifts": [{"from": "free TaCl5's Ta bonded to 5 Cl", "eV": {"r²SCAN": -1.4, "HSE06": -1.36, "PBEsol": -1.47}, "initial-state_part_in_r²SCAN_eV": -0.62, "final-state_part_in_r²SCAN_eV": -0.78}], "in_r²SCAN": {"bader_charge_without_and_with_the_hole_e": [2.53, 2.24], "species'_gain_of_bader_electrons_with_the_hole": 0.14, "correction_for_the_hole's_images_already_included_eV": 2.52}}, {"line": "Cl 2p3/2", "atom": "Cl2", "which_is": "Cl in TaCl5, bonded to Ta", "atoms_like_it_with_itself": 4, "bond_lengths_ang": {"Ta": [2.31]}, "height_over_the_clean_face's_outermost_heavy_atom_ang": 0.5, "binding_energy_eV": {"r²SCAN": 204.14, "HSE06": 204.16, "PBEsol": 204.11}, "shifts": [{"from": "free TaCl5's Cl bonded to Ta (the mean of 5 such atoms, at 205.97 eV in r²SCAN, which lie from 205.54 to 206.26)", "eV": {"r²SCAN": -1.83, "HSE06": -1.84, "PBEsol": -1.86}, "initial-state_part_in_r²SCAN_eV": -1.05, "final-state_part_in_r²SCAN_eV": -0.78}], "in_r²SCAN": {"bader_charge_without_and_with_the_hole_e": [-0.52, 0.09], "species'_gain_of_bader_electrons_with_the_hole": 0.08, "range_of_the_like_atoms'_initial-state_shifts_from_this_one_eV": [-0.01, 0.04], "correction_for_the_hole's_images_already_included_eV": 2.47}}, {"line": "Cl 2p3/2", "atom": "Cl3", "which_is": "Cl in TaCl5, bonded to Ta", "atoms_like_it_with_itself": 1, "bond_lengths_ang": {"Ta": [2.25]}, "height_over_the_clean_face's_outermost_heavy_atom_ang": 3.6, "binding_energy_eV": {"r²SCAN": 204.89, "HSE06": 204.94, "PBEsol": 204.82}, "shifts": [{"from": "free TaCl5's Cl bonded to Ta (the mean of 5 such atoms, at 205.97 eV in r²SCAN, which lie from 205.54 to 206.26)", "eV": {"r²SCAN": -1.08, "HSE06": -1.07, "PBEsol": -1.14}, "initial-state_part_in_r²SCAN_eV": -0.4, "final-state_part_in_r²SCAN_eV": -0.68}], "in_r²SCAN": {"bader_charge_without_and_with_the_hole_e": [-0.46, 0.14], "species'_gain_of_bader_electrons_with_the_hole": 0.1, "correction_for_the_hole's_images_already_included_eV": 2.61}}, {"line": "O 1s", "atom": "O4", "which_is": "surface O bonded to 2 Si, and to Ta of the species", "atoms_like_it_with_itself": 1, "bond_lengths_ang": {"Si": [1.66, 1.71], "species Ta": [2.5]}, "height_over_the_clean_face's_outermost_heavy_atom_ang": -0.9, "binding_energy_eV": {"r²SCAN": 537.77, "HSE06": 537.75, "PBEsol": 537.71}, "shifts": [{"from": "the substrate's own line", "eV": {"r²SCAN": 0.43, "HSE06": 0.48, "PBEsol": 0.4}, "initial-state_part_in_r²SCAN_eV": 0.81, "final-state_part_in_r²SCAN_eV": -0.38}], "in_r²SCAN": {"bader_charge_without_and_with_the_hole_e": [-1.61, -0.94], "correction_for_the_hole's_images_already_included_eV": 2.34}}], "agreement_of_the_functionals": {"shifts_whose_sign_they_agree_on": 4, "shifts_whose_sign_they_disagree_on": 0, "their_mean_span": "0.07 eV, or 6% of the shifts' mean size"}, "clean_face's_top_atoms'_binding_energies_in_r²SCAN_eV": ["O bonded to 2 Si, 1.6 Å deep: 537.11"], "structure": {"about": "In Å, with z along the outward normal. The atoms with lines are numbered, and the rest of the species and the slab's nearest atoms follow.", "cell_ang": [[12.048, 0.0, 0.0], [-0.184, 12.041, 0.0], [0.0, 0.0, 25.0]], "atoms": ["Ta1 0.00 0.00 0.00", "Cl2 -1.87 0.99 -0.94", "Cl3 -0.23 0.63 2.15", "O4 0.26 -0.78 -2.37", "Cl 1.94 -1.25 0.15", "Cl 1.24 1.86 -0.56", "Cl -1.29 -1.93 0.32", "Si 1.26 -0.17 -3.54", "Si -0.56 -2.17 -2.93", "O 0.28 0.62 -4.54", "O 2.04 -1.50 -4.11", "O -2.13 -1.80 -2.87", "H -0.32 -3.93 -1.16", "H 1.21 -3.28 -1.71", "O -0.24 -2.40 -4.55", "O 2.39 0.87 -3.10", "H -1.06 3.67 -1.10", "C 0.22 -3.60 -2.04", "H -4.66 1.44 -1.80", "H -3.63 1.70 -3.21", "H 0.25 4.25 -2.13", "C -4.63 1.43 -2.89", "Si 1.27 -2.52 -5.15", "O -1.56 2.57 -4.01", "C -0.81 4.37 -1.90"]}, "run_times": ["the ground state of a slab in VASP, in PBEsol and then r²SCAN and then HSE06, with its answer to a field (119 atoms): 1,347 s on 16 vCPUs (AMD EPYC).", "a core hole of a slab in VASP, in PBEsol and then r²SCAN and then HSE06, 4 runs (119 atoms): 484 to 829 s each on 16 vCPUs (AMD EPYC, Intel Xeon)."]}